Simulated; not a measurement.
{"formula": "LiTiBr4", "space_group": "P2/m", "property": "orbital make-up of the electronic states", "method": {"name": "r²SCAN+U+rVV10 (U = 1.4 eV on Ti), with Löwdin's projections of the states", "program": "our DFT code", "known_error": "In our tests on eleven compounds of Cr to Ni, VASP's U, which acts on other orbitals than our DFT code's, gave the d states 1 to 9 points more of the valence edge, in one made the lowest empty state another band's, and moved the d states' centre up by up to 0.4 eV and the anion's p down by up to 0.6 in the five where those were compared, while another choice of orbitals often changes a share by 10 to 60% of itself."}, "notes": ["Our DFT code projects the states on free atoms' orbitals, made orthogonal by Löwdin's method, and our own script averages over energy, so counts and shares are approximate.", "A shell's centre is the mean energy of the middle 80% of its filled states, over all its element's atoms, and its marks are the means around their 10% and 90% points. Its count includes its share of the bonds, so a formally empty shell has one too.", "Energies are from the valence-band top, and states are counted down to −17 eV. A shell may have gaps between its marks, so its centre is a mean and needn't be a level. Weight in a distant band can pull a mark far out, and the centre too.", "The U lowers the filled states of the shell that it acts on and raises the empty ones, so these figures depend on its size.", "The shares of the highest filled and the lowest empty state are means over any states that are degenerate with them. Those within 0.3 eV can differ, since a flatter band nearby can outweigh that state.", "The rest of the states lies in shells that aren't named, such as most elements' outer s, or in no orbital, as between the atoms. Most metals' empty p shells aren't projected on, so their neighbours' counts and shares take in part of that weight.", "These states are calculated without spin–orbit coupling, which would split Br 4p.", "The remaining notes are on the crystal's structure and ground state.", "In our tests on five chlorides and bromides, the gap in r²SCAN with a U was up to 1.5 eV too narrow.", "r²SCAN+U+rVV10 can choose the wrong magnetic order, or give one to a crystal that really has none.", "A U can give moments to a compound with one d electron that really has none, as it does the metal SrVO₃, and VO₂, whose ions really pair."], "caution": "The crystal's structure or ground state is in some doubt; see the notes after the results.", "structure": {"cell": {"a": 6.539, "b": 3.807, "c": 6.187, "beta": 90.44}, "sites": [["Li", "1a", 0, 0, 0], ["Ti", "1e", 0.5, 0.5, 0], ["Br", "2m", 0.3403, 0, 0.2425], ["Br", "2n", 0.1829, 0.5, 0.7629]], "relaxed_in": "r²SCAN+U+rVV10 (U = 1.4 eV on Ti)", "starting_structure": "a calculated one from the Alexandria database"}, "values": {"filled_shells": {"Ti 3d": {"electrons_per_atom": 2.5, "centre_eV": -1.95, "lower_mark_eV": null, "upper_mark_eV": -0.1}, "Br 4p": {"electrons_per_atom": 5.5, "centre_eV": -2.39, "lower_mark_eV": -3.8, "upper_mark_eV": -1.1}}, "shares_within_0.3_eV_of_the_valence_band_top_percent": {"Ti 3d": 78, "Br 4p": 20, "the rest": 2}, "shares_within_0.3_eV_of_the_conduction_band_bottom_percent": {"Ti 3d": 88, "Br 4p": 10, "the rest": 2}, "shares_of_the_highest_filled_state_percent": {"Ti 3d": 74, "Br 4p": 26, "the rest": 1}, "shares_of_the_lowest_empty_state_percent": {"Ti 3d": 89, "Br 4p": 8, "the rest": 3}}, "ground_state": {"method": "r²SCAN+U+rVV10", "program": "our DFT code", "energy_above_hull_meV_per_atom": 0, "magnetic_order": "antiferromagnetic", "kind_of_order_is_decided_in_this_method": false}, "notes_on_the_results": {"notes": ["Part of Ti 3d lies far down, among the s bands, which pull its lower mark down to −5.6 eV, so that isn't given as a value.", "The remaining notes are on the crystal's structure and ground state.", "The electrons with a U may settle in several states, and this is the lowest that a search found in this cell."]}, "run_times": {"this_property": ["Our DFT code, r²SCAN+U+rVV10 single point with density of states (12 atoms, 4×4×4 k-mesh, 648-point k-mesh for the density of states, spin-polarised): 19 s on 16 vCPUs (AMD EPYC)."]}}